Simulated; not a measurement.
{"formula": "Y6As5", "space_group": "C2/m", "property": "Bader charges", "method": {"name": "r²SCAN+rVV10, with Bader's analysis of the density", "program": "our DFT code", "known_error": "In our tests on over 100 crystals, our DFT code's and VASP's mean charges of an element differed by 0.01 e in the median, and by about 0.3 e at most, in perchlorates, where our DFT code's match a calculation with all the electrons."}, "notes": ["A Bader charge is not an oxidation state: in a salt it's usually smaller, and in an alloy it also counts how the atoms share the space.", "Our own script averages the atoms' charges, and gives any maximum of the density on a bond between two like atoms of a non-metal or metalloid to those atoms.", "Electrons between the atoms, as in an electride, count as an atom's unless the density has a maximum there."], "values": {"mean_charges_e": {"Y": 1.64, "As": -1.93}, "mean_basin_volumes_Å3": {"Y": 18.8, "As": 34.0}, "electrons_outside_the_atoms_per_formula_unit": 0.18}, "structure": {"cell": {"a": 7.055, "b": 12.201, "c": 7.058, "beta": 109.44}, "sites": [["Y", "4i", 0.2456, 0, 0.754], ["Y", "8j", 0.2465, 0.1693, 0.2482], ["As", "2a", 0, 0, 0], ["As", "4g", 0, 0.3338, 0], ["As", "4h", 0, 0.1667, 0.5]], "relaxed_in": "r²SCAN+rVV10", "starting_structure": "a calculated one from the Alexandria database"}, "ground_state": {"method": "r²SCAN+rVV10", "program": "our DFT code", "energy_above_hull_meV_per_atom": 24, "magnetic_order": "none"}, "notes_on_the_results": {"notes": ["The density has maxima away from the nuclei, whose 0.18 electrons per formula unit belong to no atom."]}, "run_times": {"this_property": ["Our DFT code, r²SCAN+rVV10 single point with Bader charges (11 atoms, 288 k-points): 20 s on 16 vCPUs (AMD EPYC)."]}}